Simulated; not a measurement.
{"formula": "La2O3", "space_group": "P-3m1", "property": "the thermal expansion, the Grüneisen parameter, and the volume and bulk modulus when warm", "method": {"name": "quasi-harmonic phonons, starting from the crystal as relaxed in r²SCAN", "program": "The DFT code; the learned potential PET-MAD; the learned potential PET-OMat", "settings": {"functional": "PBEsol", "axes": false}, "run_in": "PBEsol", "by_quantity": ["bulk modulus: PBEsol, Reuss's bound at 300 K, on the crystal relaxed again in that", "Grüneisen parameter: PBEsol, quasi-harmonic to first order, at 300 K, on the crystal relaxed again in that", "heat capacity: PBEsol, quasi-harmonic to first order, at constant pressure, with the electrons' part, if any, at 300 K, on the crystal relaxed again in that", "linear thermal expansion: PBEsol, quasi-harmonic to first order, at 300 K, on the crystal relaxed again in that; a mean over directions", "mean linear thermal expansion: PBEsol, quasi-harmonic to first order, on the crystal relaxed again in that; a mean over directions"], "in_general": "Phonons at a few wavevectors are calculated with the crystal pulled and pushed, after relaxing it in the chosen functional. Grüneisen's relation gives the expansion, at the volume of 0 K. Further anharmonicity and magnetic disorder are left out. For 50 simple crystals at 300 K, PBEsol and r²SCAN were typically 5–10% off measurement, and one time in ten a quarter off (Adachi, 2009; Corruccini and Gniewek, 1961; others). The DFT code gives the forces and stresses. Our own scripts take the compliance and the phonons by finite differences, and sum over the modes. Learned potentials, on structures that they relaxed, usually guide the choice of wavevectors and swelling.", "caveats": ["Learned potentials only chose its wavevectors and screened its stability.", "Here the full approximation takes each frequency as a straight line in the strain. In our test on seven cubic crystals, a fifth to a third of its rise over the first-order value came from that simplification.", "This first-order formula was chosen here over the full quasi-harmonic one because it matched measured expansions better, and this crystal may have been among those compared."]}, "structure": {"cell": {"a": 3.935, "c": 6.126}, "sites": [["La", "2d", "1/3", "2/3", 0.2461], ["O", "1a", 0, 0, 0], ["O", "2d", "1/3", "2/3", 0.6461]], "relaxed_in": "r²SCAN", "starting_structure": "a calculated one from the Materials Project"}, "values": {"mean_linear_thermal_expansion_at_300_K_by_PBEsol_in_10⁻⁶/K": 13.7, "mean_linear_thermal_expansion_from_300_to_1000_K_by_PBEsol_in_10⁻⁶/K": 14.6, "mean_Grüneisen_parameter_at_300_K_by_PBEsol": 2.1, "thermal_pressure_coefficient_at_300_K_by_PBEsol_in_MPa/K": 4.7, "Reuss_bulk_modulus_at_300_K_by_PBEsol_in_GPa": "111.8 (and 116.9 at 0 K without vibrations)", "heat_capacity_at_constant_pressure_at_300_K_by_PBEsol_in_J/(K·mol_of_atoms)": 22.2, "volume_at_300_K_with_vibrations_by_PBEsol_in_Å³_per_atom": "16.2 (and 15.96 without them)", "mean_linear_thermal_expansion_at_300_K_in_the_full_quasi-harmonic_approximation_by_PBEsol_in_10⁻⁶/K": 14.9, "share_of_the_positive_part_of_the_expansion_at_300_K_that_modes_with_a_negative_Grüneisen_parameter_cancel_by_PBEsol_in_%": 0}, "notes_on_the_results": {"notes": ["Thermal expansion, quasi-harmonic to first order, in the DFT code with PBEsol, after relaxing the crystal again in that method, to 15.96 Å³ per atom. The phonons are frozen waves at 2 special wavevectors, in supercells of up to 20 atoms, with the crystal pulled and pushed by up to 0.8%. The wavevectors were chosen by the learned potentials PET-MAD and PET-OMat, which give 15.5 and 16.9 × 10⁻⁶/K for the mean coefficient, on structures that the potentials relaxed and DFT didn't. In our tests such a set typically missed a denser one's mean coefficient by 1%, and one time in ten by 4%.", "At 300 K the mean linear coefficient is 13.7 × 10⁻⁶/K. The mean coefficient is 8.6 at 100 K, 12.4 at 200 K, 14.2 at 400 K, 14.5 at 500 K, 14.7 at 700 K and 14.9 at 1000 K, and averages 14.6 from 300 to 1000 K. By 1300 K its mean length has changed by over 1.7%, beyond which this first-order theory isn't trusted. At face value, and if the crystal stays solid, it gives 14.9 at 1300 K. The modes and the stiffness are kept as at 0 K, so a real crystal's coefficient usually rises further when hot.", "At 300 K the coefficient is the mean Grüneisen parameter, 2.10, times the heat capacity, 2.23 J/(K cm³), over three times the bulk modulus, 114.7 GPa by Reuss's bound, all at the volume that zero-point motion gives at 0 K. The first two multiply to the thermal pressure coefficient, by which the pressure rises at fixed volume: 4.70 MPa/K. The full quasi-harmonic approximation, which lets the crystal soften as it swells, gives 14.9 × 10⁻⁶/K, and in insulators tends to overshoot. Here the full approximation takes each frequency as a straight line in the strain. In our test on seven cubic crystals, a fifth to a third of its rise over the first-order value came from that simplification.", "The lowest third of the modes, at 98 cm⁻¹ on average and with 88% of their kinetic energy on La, have a Grüneisen parameter of 2.82, and add 6.9 × 10⁻⁶/K to the mean coefficient. For the middle third (237 cm⁻¹, 71% on O) those are 2.12 and 4.7, and for the highest (415 cm⁻¹, 97% on O) 1.10 and 2.0. In our test, a finer set of wavevectors typically moved such a parameter by under 0.1, but by up to 0.4, and a frequency by up to 6%. No mode at these wavevectors has a negative Grüneisen parameter.", "Zero-point motion changes the static crystal's volume by +0.64%, and warming to 300 K by a further +0.85%, which makes 16.20 Å³ per atom. That takes the bulk modulus from the static crystal's 116.9 GPa to 111.8. The heat capacity at 300 K is 21.6 J/(K·mol of atoms) at constant volume, and 22.2 at constant pressure.", "The calculated modes' frequencies follow, in cm⁻¹ at the volume of 0 K, with each one's Grüneisen parameter under an even pressure in brackets. At q = (0, 0, 1/4), which stands for 25.0% of the zone: 2 × 40 (2.76), 59 (1.16), 2 × 98 (1.49), 174 (1.75), 2 × 183 (4.81), 2 × 353 (1.45), 386 (0.71), 395 (1.07), 2 × 396 (1.23), 507 (0.87). At q = (1/2, 0, 1/4), which stands for 75.0% of the zone: 76 (3.28), 83 (3.09), 116 (2.51), 123 (3.81), 141 (2.93), 193 (2.43), 215 (2.81), 222 (1.14), 252 (1.33), 308 (1.31), 318 (1.75), 341 (1.10), 394 (1.17), 482 (0.85), 518 (0.87). Here q is in the reciprocal axes of the conventional cell.", "In DFT the crystal is stable at the wavevectors that were calculated, near the volume that zero-point motion gives it, and hasn't been tested elsewhere. It is stable throughout the zone in the learned potentials PET-MAD and PET-OMat, on structures that the potentials relaxed and DFT didn't. Left out are defects, melting and other changes of phase, and any anharmonicity beyond the modes' shift with strain."], "on_the_method": {"caveats": ["The wavevectors were chosen by the learned potentials PET-MAD and PET-OMat, which give 15.5 and 16.9 × 10⁻⁶/K for the mean coefficient, on structures that the potentials relaxed and DFT didn't. In our tests such a set typically missed a denser one's mean coefficient by 1%, and one time in ten by 4%.", "For the middle third (237 cm⁻¹, 71% on O) those are 2.12 and 4.7, and for the highest (415 cm⁻¹, 97% on O) 1.10 and 2.0. In our test, a finer set of wavevectors typically moved such a parameter by under 0.1, but by up to 0.4, and a frequency by up to 6%."]}}, "run_times": {"this_calculation": ["PBEsol single point, 30 runs: from 3 s (5 atoms, 144 k-points) to 50 s (20 atoms, 36 k-points) on 4 vCPUs, summing to 12 min.", "PBEsol relaxation (5 atoms, 144 k-points, 6 steps): 11 s on 4 vCPUs (Intel Xeon).", "The learned potential PET-MAD, relaxation, and quasi-harmonic phonons in supercells (5-atom unit cell): 43 s on 4 vCPUs (AMD EPYC).", "The learned potential PET-OMat, relaxation, and quasi-harmonic phonons in supercells (5-atom unit cell): 28 s on 4 vCPUs (AMD EPYC).", "Together these used 55 vCPU-minutes."]}}